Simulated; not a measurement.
{"formula": "InGa2N3", "space_group": "Cmc2_1", "property": "Seebeck coefficient against doping and temperature", "of": {"carriers": "electrons"}, "method": {"name": "Boltzmann equation at a constant relaxation time, on HSE06's bands with spin–orbit coupling, as our own script fitted them to its levels and r²SCAN's", "program": "The DFT code and BoltzTraP2 26.3.1", "known_error": "In our only tests with gaps over 1 eV in r²SCAN, on three oxides and TiCoSb, whose gaps reach 2.2 eV, it fell short of all 14 measured coefficients, typically by a third."}, "notes": ["BoltzTraP2 interpolated the bands from 145 k-points that symmetry leaves distinct, and misses further points near the edges by about 1 meV.", "Each mass is that of one parabolic band with as many electrons and the same conductivity or Seebeck coefficient.", "The values without an axis are for grains of all orientations side by side.", "While one sign of carrier conducts, the coefficient depends on how the relaxation time changes with energy, and not on its length. The second set of values has scattering in proportion to the density of states, which in doped crystals missed measurements by more, nearly always falling short, and sometimes had the wrong sign.", "The highest power factor is sought among the dopings of 10¹⁷ to 10²¹ per cm³ that give the coefficient the carriers' own sign, and leave the Fermi level within 0.5 eV of the gap.", "Doping only moves the Fermi level in the static crystal's bands, which is crude at 10²¹ per cm³. Phonon drag and polarons are left out, and whether the crystal can be so doped or so heated isn't calculated.", "The remaining notes are on the crystal's structure and ground state.", "The gap in r²SCAN is typically 20 to 30% too narrow, by our tests."], "caution": "Some of these results are doubtful; see the notes after them.", "structure": {"cell": {"a": 9.919, "b": 5.72, "c": 5.335}, "sites": [["In", "4a", 0, 0.1751, 0], ["Ga", "8b", 0.1705, 0.3366, 0.4968], ["N", "4a", 0, 0.1926, 0.5935], ["N", "8b", 0.1804, 0.3467, 0.1304]], "relaxed_in": "r²SCAN", "starting_structure": "a calculated one from the Materials Project"}, "values": {"net_doping_per_cm3": [1e+18, 1e+19, 1e+20, 1e+21], "seebeck_coefficient_microvolt_per_K": {"300 K": [-265, -101, -26, null], "600 K": [-355, -171, -53, null], "900 K": [-410, -220, -78, null]}, "seebeck_coefficient_with_scattering_by_density_of_states_microvolt_per_K": {"300 K": [-216, -67, -10, null], "600 K": [-302, -124, -22, null], "900 K": [-354, -166, -35, null]}, "seebeck_coefficient_by_axis_microvolt_per_K": {"a": {"300 K": [-265, -101, -26, null], "600 K": [-355, -171, -52, null], "900 K": [-410, -220, -78, null]}, "b": {"300 K": [-265, -101, -26, null], "600 K": [-355, -171, -53, null], "900 K": [-410, -220, -78, null]}, "c": {"300 K": [-266, -101, -26, null], "600 K": [-355, -171, -53, null], "900 K": [-410, -220, -78, null]}}, "conductivity_over_relaxation_time_1e18_per_ohm_m_s": {"300 K": [0.16, 1.6, 12, null], "600 K": [0.15, 1.5, 12, null], "900 K": [0.15, 1.4, 12, null]}, "conductivity_over_relaxation_time_by_axis_1e18_per_ohm_m_s": {"a": {"300 K": [0.16, 1.5, 12, null], "600 K": [0.15, 1.5, 12, null], "900 K": [0.14, 1.4, 11, null]}, "b": {"300 K": [0.16, 1.5, 12, null], "600 K": [0.15, 1.5, 12, null], "900 K": [0.14, 1.4, 12, null]}, "c": {"300 K": [0.17, 1.6, 13, null], "600 K": [0.16, 1.5, 12, null], "900 K": [0.15, 1.5, 12, null]}}, "fermi_level_above_the_conduction_band_bottom_eV": {"300 K": [-0.01, 0.09, 0.4, null], "600 K": [-0.08, 0.07, 0.39, null], "900 K": [-0.17, 0.03, 0.38, null]}, "conductivity_mass_in_electron_masses": {"300 K": [0.17, 0.18, 0.23, null], "600 K": [0.18, 0.19, 0.23, null], "900 K": [0.19, 0.2, 0.24, null]}, "seebeck_mass_in_electron_masses": {"300 K": [0.17, 0.17, 0.19, null], "600 K": [0.17, 0.17, 0.19, null], "900 K": [0.17, 0.18, 0.19, null]}, "highest_power_factor_over_relaxation_time_1e10_W_per_m_K2_s": {"300 K": 1.6, "600 K": 4.5, "900 K": 8.1}, "doping_at_that_power_factor_per_cm3": {"300 K": 6e+18, "600 K": 2e+19, "900 K": 3e+19}, "seebeck_coefficient_at_that_power_factor_microvolt_per_K": {"300 K": -133, "600 K": -135, "900 K": -136}, "gap_of_these_bands_eV": 2.17}, "ground_state": {"method": "r²SCAN", "program": "dft", "energy_above_hull_meV_per_atom": 12, "magnetic_order": "none"}, "notes_on_the_results": {"notes": ["The bands are r²SCAN's, corrected by a fit to HSE06's own levels at 40 k-points. Near the edges the fit misses a point that is left out of it by about 2 meV, on average.", "The bands have a gap of 2.17 eV, against a gap of 1.39 eV in r²SCAN with spin–orbit coupling.", "Within 0.3 eV of their bottom, the conduction bands have minima at Γ (one valley).", "A null Seebeck coefficient at one doping is where the Fermi level would lie over 0.5 eV beyond the gap, which wasn't calculated."]}, "run_times": {"this_property": ["r²SCAN+SOC single point with band energies, 5 runs (12 atoms, 72 k-points): from 10 s (bands at 8 k-points) to 20 s (bands at 63 k-points) on 16 vCPUs (AMD EPYC), summing to 75 s.", "Gaussian-process model of a hybrid's correction to the bands, 3 runs: 1 to 2 s each on 4 vCPUs (AMD EPYC), summing to 4 s.", "HSE06+SOC single point with band energies, 2 runs (12 atoms, 3×3×3 k-mesh, light settings): 84 s (bands at 14 k-points) and 2.2 min (bands at 18 k-points) on 16 vCPUs (AMD EPYC).", "BoltzTraP2, band interpolation and Boltzmann transport (12 atoms, 14 bands, 145 irreducible k-points): 12 s on 4 vCPUs (AMD EPYC).", "BoltzTraP2, band interpolation and search for valleys (12 atoms, 14 bands, 145 irreducible k-points): 9 s on 4 vCPUs (AMD EPYC).", "Together these used 79 vCPU-minutes."]}}